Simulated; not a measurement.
{"formula": "LuNi5", "space_group": "P6/mmm", "property": "magnetocrystalline anisotropy and orbital moments", "method": {"name": "r²SCAN with spin–orbit coupling, in the projected form, by second variation, summed by tetrahedra, without the spins' canting", "program": "dft", "known_error": "On 20 ferromagnetic metals in our tests, given their measured structures and orders, it had the measured easy direction for 16 and the anisotropy constant within a factor of two for 10, but another order can reverse its sign. r²SCAN has no unique form for spins that can tilt. On 60 random magnets with small cells, in the DFT code but with smearing, older PAW data and coarser k-meshes, the spin–orbit part in its multicollinear form, which we trust less, differed from the projected form's by a median of 21%, and had the other sign for 6."}, "notes": ["The anisotropy field is 2K/M, the magnetic hardness is √(K/μ₀M²), and the bound on the energy product is for a coercivity as large as that field.", "The anisotropy is for 0 K, and includes the dipolar energy. We haven't tested the orbital moments against measurements.", "An element's sites are numbered as they come in the structure.", "The remaining notes are on the crystal's structure and ground state.", "r²SCAN can give a metal moments that are too large, or that the real one lacks, and can choose the wrong order."], "values": {"anisotropy_constant_MJ_per_m3": 0.22, "anisotropy_energy_meV_per_magnetic_atom": 0.021, "easy_axis": "c", "direction_is_clear_of_the_k_point_error": true, "anisotropy_field_T": 1.9, "magnetic_hardness_parameter": 1.84, "bound_on_the_energy_product_kJ_per_m3": 16, "spin_magnetisation_T": 0.28, "orbital_moments_μB": {"spins along c": {"Lu": -0.009, "Ni1": 0.024, "Ni2": 0.038}, "spins along a": {"Lu": -0.009, "Ni1": 0.03, "Ni2": 0.034}}}, "structure": {"cell": {"a": 4.784, "c": 3.908}, "sites": [["Lu", "1a", 0, 0, 0], ["Ni", "2c", "1/3", "2/3", 0], ["Ni", "3g", 0.5, 0, 0.5]], "relaxed_in": "r²SCAN", "starting_structure": "a measured one from the Crystallography Open Database"}, "ground_state": {"method": "r²SCAN", "program": "dft", "energy_above_hull_meV_per_atom": 0, "magnetic_order": "ferromagnetic"}, "notes_on_the_results": {"notes": ["Spin–orbit coupling is added to the collinear state by second variation. In r²SCAN the spin moments within atomic spheres are Lu −0.06, Ni1 0.40, Ni2 0.50 μB.", "The easy axis is c. Spins at right angles to it, along a, cost 0.0210 meV per magnetic atom more, so K = 0.217 MJ/m³, to within about 0.050 from the k-points and how they are summed.", "In meV per magnetic atom, the energy along a less that along c is made of +0.0259 from spin–orbit coupling in second variation with smearing, −0.0057 from removing the smearing and +0.0008 from the dipolar fields between the atoms (without a sample's shape). Half the change in each element's spin–orbit energy is Lu +0.0023, Ni +0.0240. That splits what two elements cause together equally between them, and would add up to the first part if second order were exact.", "Orbital moments are means over a site's atoms, projected on orthogonalised (Löwdin) atomic orbitals, in second variation, and positive where parallel to the atom's spin.", "The dipolar part is summed over the spin density of the run without spin–orbit coupling. It leaves out each atom's field on itself, taking an atom to be all the points that lie nearest to it. With touching spheres as the atoms, it would be +0.0009 meV per magnetic atom, in place of +0.0008.", "In its projected form, r²SCAN sees the spin density only along the direction that is being tested, so a tilt of the spins away from that direction has no exchange field. Symmetry lets the spins cant when they lie along some of these directions. The projected form leaves out the energy of that canting, which can exceed the whole anisotropy, and reverse its sign.", "The finest k-mesh has 5,120 points. The directions' energies are summed on it by tetrahedra, which have no smearing but converge more slowly with the k-mesh. The density, the spin and orbital moments and the elements' shares have a Gaussian smearing of 0.1 eV. The PAW data and the cutoff, of 528 eV, are the defaults of the DFT code."]}, "run_times": {"this_property": ["r²SCAN single point (6 atoms, 640 k-points, spin-polarised): 15 s on 4 vCPUs (Intel Xeon).", "NumPy and SciPy, dipolar sum over the spin density: 3 s on 4 vCPUs (Intel Xeon).", "r²SCAN single point with force-theorem magnetic anisotropy, continued from the converged state (6 atoms, 640 k-points, 5,120-point k-mesh for the non-self-consistent bands, spin-polarised): 1.9 min on 4 vCPUs (Intel Xeon).", "Together these used 9.0 vCPU-minutes."]}}